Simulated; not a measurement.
{"formula": "TlYMgCl6", "space_group": "P-31c", "property": "relaxed structure and formation energy", "method": {"name": "r²SCAN+rVV10", "program": "our DFT code"}, "notes": ["A learned potential took the relaxation's first steps, and DFT finished it. No distortion of lower symmetry was looked for, except any that an order of spins or orbitals brings, so the crystal may be unstable against one.", "The values with spin–orbit coupling rest on a further run, with no atom moved. All the others leave it out. In our tests on six compounds, our DFT code and VASP differed by 0.01 eV per atom on average in the coupling's effect on the formation energy.", "The hull is built from a list of measured and predicted phases of these elements, in the same method. Most of those were relaxed by a learned potential and then loosely by DFT, which in a few left the potential's cell as it was.", "In our tests the cohesive energies of 22 transition metals missed by 0.4 eV per atom on average, and a compound carries its elements' errors in proportion.", "Without spin–orbit coupling, which lowers free atoms of Tl, Pb, Bi and Po, the cohesive energy is too high.", "Our list of phases has no other structure of this formula, so none was compared.", "The gap of a halide in r²SCAN+rVV10 is typically 25 to 35% too narrow, by our tests.", "With spin–orbit coupling a gap in r²SCAN+rVV10 is usually too narrow, so it needn't be nearer the real one than the gap without."], "values": {"formation_energy_eV_per_atom": -2.206, "energy_above_hull_meV_per_atom": 34, "cohesive_energy_eV_per_atom": 4.03, "band_gap_eV": 4.68, "gap_is_direct": true, "least_direct_gap_eV": 4.68, "density_g_per_cm3": 3.35, "volume_Å3_per_atom": 29.24, "magnetic_order": "none", "formation_energy_with_spin_orbit_eV_per_atom": -2.185, "band_gap_with_spin_orbit_eV": 4.44, "least_direct_gap_with_spin_orbit_eV": 4.44, "dimensions_of_bonding": 3, "is_polar": false, "nearest_neighbours_Å": {"Mg–Cl": 2.51, "Y–Cl": 2.64, "Tl–Cl": 3.16}, "neighbours": {"Tl": "6 Cl at 3.16 Å [TlCl₆ octahedron]", "Y": "6 Cl at 2.64 Å [YCl₆ octahedron, angles 80 to 98°]", "Mg": "6 Cl at 2.51 Å [MgCl₆ octahedron, angles 85 to 98°]", "Cl": "1 Mg at 2.51 Å, 1 Y at 2.64 Å and 1 Tl at 3.16 Å"}, "shortest_distances_of_other_pairs_Å": {"Y–Mg": 3.88}, "lowest_mixture_of_other_formulas": [{"formula": "TlY2Cl7", "space_group": "P2_1/c", "share_of_atoms": 0.37, "formation_energy_eV_per_atom": -2.433, "structure_is_by_analogy": true}, {"formula": "MgCl2", "space_group": "R-3m", "share_of_atoms": 0.333, "formation_energy_eV_per_atom": -2.229, "structure_is_from": "the Materials Project"}, {"formula": "Tl2YCl5", "space_group": "Pnma", "share_of_atoms": 0.296, "formation_energy_eV_per_atom": -2.012, "structure_is_from": "Alexandria"}], "energy_above_that_mixture_meV_per_atom": 34}, "structure": {"cell": {"a": 6.721, "c": 13.456}, "sites": [["Tl", "2b", 0, 0, 0], ["Y", "2c", "1/3", "2/3", 0.25], ["Mg", "2d", "2/3", "1/3", 0.25], ["Cl", "12i", 0.0146, 0.3828, 0.6408]], "relaxed_in": "r²SCAN+rVV10", "before_relaxation": {"source": "a calculated one from the Alexandria database", "space_group": "P-31c", "cell": {"a": 6.798, "c": 14.142}, "sites": [["Tl", "2b", 0, 0, 0], ["Y", "2c", "1/3", "2/3", 0.25], ["Mg", "2d", "2/3", "1/3", 0.25], ["Cl", "12i", 0.0136, 0.3809, 0.6459]]}}, "notes_on_the_results": {"notes": ["Through its 6 Cl, Tl shares corners with 6 Y and 6 Mg. Through its 6 Cl, Y shares edges with 3 Mg, and corners with 6 Tl. Through its 6 Cl, Mg shares edges with 3 Y, and corners with 6 Tl.", "The formation energy is relative to hcp Tl, hcp Y (ferromagnetic in r²SCAN+rVV10, unlike the real metal; the moments lower that metal by about 40 meV per Y atom), hcp Mg and Cl₂ molecules.", "No moments survive from a start with parallel spins.", "The band gap is direct, at Γ."], "on_the_method": {"known_error": "On compounds with a large volume per atom in our tests, it missed measured formation enthalpies by 0.06 eV per atom and volumes by 1.7% on average. Its competing phases and elements may have used any of our builds. Put on one zero, their energies agreed within 0.13 meV per atom in nine of ten, but about one magnetic run in fifty ended in another state."}}, "run_times": {"relaxation_and_ground_state": ["The learned potential PET-MAD, first guess at the structure, which DFT may not use (18 atoms): 10 s on 4 vCPUs (AMD EPYC).", "Our DFT code, r²SCAN+rVV10 single point, 2 runs (18 atoms): 6 s (12 k-points) and 15 s (32 k-points, spin-polarised) on 4 vCPUs (AMD EPYC).", "Our DFT code, r²SCAN+rVV10 relaxation, 2 runs (18 atoms): 12 s (75 k-points, 2 steps) and 19 s (32 k-points, 7 steps) on 16 vCPUs (Intel Xeon).", "Our DFT code, r²SCAN+rVV10 single point with band energies, 2 runs (18 atoms, 32 k-points): 11 s (bands at 10 k-points) and 14 s (bands at 28 k-points) on 16 vCPUs (Intel Xeon).", "Our DFT code, r²SCAN+rVV10+SOC single point with band energies, 2 runs (18 atoms, 12 k-points): 10 s (bands at 9 k-points) and 22 s (with a search for the band edges over many further k-points) on 16 vCPUs (Intel Xeon).", "Together these used 26 vCPU-minutes."]}}